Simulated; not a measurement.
{"formula": "SnTeSe3", "space_group": "P6_3mc", "property": "band gap", "method": {"name": "HSE06, without phonons or spin–orbit coupling, but for the values that name the coupling", "program": "dft"}, "notes": ["HSE06's band edges were sought on its k-mesh, at points where the ground state's bands lie at or near their edges, and where its own levels pointed to a narrower gap. So a place that symmetry doesn't fix is usually taken from those bands, and is only rough.", "The change that spin–orbit coupling makes to the gap is from HSE06 made self-consistent with it.", "Coordinates of k are in the reciprocal axes of the conventional cell."], "caution": "Some of these results are doubtful; see the notes after them.", "structure": {"cell": {"a": 4.018, "c": 19.672}, "sites": [["Sn", "2b", "1/3", "2/3", 0], ["Te", "2a", 0, 0, 0.2012], ["Se", "2a", 0, 0, 0.4247], ["Se", "2b", "1/3", "2/3", 0.2832], ["Se", "2b", "1/3", "2/3", 0.6154]], "relaxed_in": "r²SCAN+rVV10", "starting_structure": "a calculated one from the Alexandria database"}, "values": {"band_gap_eV": 0.05, "gap_type": "direct", "valence_top_at": "near k = (0.05, 0.02, 0)", "conduction_bottom_at": "near k = (0.05, 0.02, 0)", "least_direct_gap_eV": 0.05, "band_gap_with_spin_orbit_eV": 0.07, "gap_type_with_spin_orbit": "indirect", "least_direct_gap_with_spin_orbit_eV": 0.1}, "ground_state": {"method": "r²SCAN+rVV10", "program": "dft", "energy_above_hull_meV_per_atom": 102, "band_gap_eV": 0.0, "band_gap_with_spin_orbit_eV": 0.0, "magnetic_order": "none"}, "notes_on_the_results": {"notes": ["In so narrow a gap the coupling may have inverted the bands, which this calculation doesn't check.", "The remaining notes are on the crystal's structure and ground state.", "The ground state's bands, in r²SCAN+rVV10, touch or overlap only slightly, and that functional can close a real gap."], "on_the_method": {"known_error": "In our tests on 27 semiconductors to which it gave under 1 eV, HSE06 missed the measured gap by 0.2 eV on average."}}, "run_times": {"this_property": ["HSE06 single point with band energies, 16 runs (10 atoms): from 26 s (25 k-points, bands at 5 k-points) to 1.9 min (98 k-points, bands at 14 k-points) on 16 vCPUs (AMD EPYC), summing to 20 min.", "HSE06+SOC single point with band energies, 4 runs (10 atoms, 50 k-points): from 3.5 min (bands at 3 k-points) to 6.6 min (bands at 10 k-points) on 32 vCPUs (AMD EPYC), summing to 22 min.", "Together these used 17 vCPU-hours."]}}